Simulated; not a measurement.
{"formula": "KCl", "space_group": "Fm-3m", "property": "the elastic constants, and the bulk, shear and Young's moduli", "method": {"name": "small strains, starting from the crystal as relaxed in revPBE", "program": "our DFT code", "run_in": "revPBE", "as_run": ["Our DFT code strained the relaxed crystal, in revPBE."], "in_general": "The cell is strained slightly along each independent direction, its atoms are relaxed, and the elastic constants are read from the stresses, in the ground state's own method and magnetic order. The moduli are Hill's means for a dense polycrystal at 0 K. They say how a perfect crystal gives at first, and nothing of when it yields or breaks. Our DFT code, VASP or ABINIT gives the forces and stresses, and our own scripts fit the constants to them. Outside our DFT code they also relax the atoms, and they correct VASP's stress for its cutoff."}, "notes": ["Our DFT code strained the relaxed crystal, in revPBE."], "structure": {"cell": {"a": 6.552}, "sites": [["K", "4a", 0, 0, 0], ["Cl", "4b", 0.5, 0.5, 0.5]], "relaxed_in": "revPBE", "starting_structure": "a measured one from the Crystallography Open Database"}, "values": {"bulk_modulus_in_GPa": 13, "shear_modulus_in_GPa": 8, "Young's_modulus_in_GPa": 20}, "notes_on_the_results": {"notes": ["Elastic constants in GPa (atoms relaxed under strains of about 1%): C₁₁ = 26.7, C₁₂ = 6.0, C₄₄ = 6.6.", "A polycrystal, by Hill's mean: bulk modulus 12.9 GPa, shear modulus 7.9 GPa, Young's modulus 19.6 GPa, Poisson's ratio 0.25."]}, "run_times": {"this_calculation": ["Our DFT code, revPBE relaxation in a fixed cell for the elastic constants, 2 runs (2 atoms, 7×7×7 k-mesh, 1 step): 2 to 3 s each on 4 vCPUs (Intel Xeon)."]}}